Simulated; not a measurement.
{"formula": "RhPt3Ge4", "space_group": "Pm", "property": "relaxed structure and formation energy", "method": {"name": "r²SCAN", "program": "our DFT code", "known_error": "On alloys and other crystals with few anions or none in our tests, it missed measured formation enthalpies by 0.05 eV per atom and volumes by 1.5% on average. Its competing phases and elements may have used any of our builds. Put on one zero, their energies agreed within 0.13 meV per atom in nine of ten, but about one magnetic run in fifty ended in another state."}, "notes": ["A learned potential took the relaxation's first steps, and DFT finished it. No distortion of lower symmetry was looked for, except any that an order of spins or orbitals brings, so the crystal may be unstable against one.", "The values with spin–orbit coupling rest on a further run, with no atom moved. All the others leave it out. In our tests on six compounds, our DFT code and VASP differed by 0.01 eV per atom on average in the coupling's effect on the formation energy.", "The hull is built from a list of measured and predicted phases of these elements, in the same method. Most of those were relaxed by a learned potential and then loosely by DFT, which in a few left the potential's cell as it was.", "In our tests the cohesive energies of 22 transition metals missed by 0.4 eV per atom on average, and a compound carries its elements' errors in proportion.", "The states at the Fermi level are averaged over about 0.1 eV.", "A label such as Pt1 counts that element's sites, in the structure's order.", "The formation energy is relative to fcc Rh, fcc Pt and diamond Ge.", "Our list of phases has no other structure of this formula, so none was compared."], "values": {"formation_energy_eV_per_atom": -0.525, "energy_above_hull_meV_per_atom": 0, "cohesive_energy_eV_per_atom": 5.28, "band_gap_eV": 0.0, "states_at_fermi_level_per_eV_per_atom": 0.27, "unenhanced_sommerfeld_coefficient_mJ_per_K2_per_mol_of_atoms": 0.64, "density_g_per_cm3": 12.69, "volume_Å3_per_atom": 16.01, "magnetic_order": "none", "formation_energy_with_spin_orbit_eV_per_atom": -0.502, "band_gap_with_spin_orbit_eV": 0.0, "states_at_fermi_level_with_spin_orbit_per_eV_per_atom": 0.28, "dimensions_of_bonding": 3, "is_polar": true, "nearest_neighbours_Å": {"Pt–Ge": 2.45, "Rh–Ge": 2.45}, "neighbours": {"Rh": "6 Ge (1 at 2.45, 2 at 2.48 and 3 at 2.60 Å) and 4 Pt (1 at 2.90, 1 at 2.93 and 2 at 3.00 Å)", "Pt1 and Pt3": "6 Ge at 2.45 to 2.68 Å, 2 Rh at 2.90 to 3.00 Å and 2 Pt at 2.91 to 3.02 Å", "Pt2": "6 Ge at 2.49 to 2.70 Å and 4 Pt (1 at 2.91, 1 at 2.93 and 2 at 3.02 Å)", "Ge1": "1 Rh at 2.45 Å and 5 Pt (2 at 2.53, 1 at 2.61 and 2 at 2.64 Å)", "Ge2": "5 Pt (1 at 2.48, 2 at 2.52 and 2 at 2.69 Å), 1 Rh at 2.60 Å and 2 Ge at 2.95 Å", "Ge3": "2 Rh at 2.48 Å, 4 Pt (1 at 2.49, 2 at 2.65 and 1 at 2.68 Å) and 2 Ge at 2.95 Å", "Ge4": "4 Pt (1 at 2.45, 2 at 2.52 and 1 at 2.70 Å) and 2 Rh at 2.60 Å"}, "shortest_distances_of_other_pairs_Å": {"Rh–Rh": 3.66}, "lowest_mixture_of_other_formulas": [{"formula": "PtGe", "space_group": "Pnma", "share_of_atoms": 0.5, "formation_energy_eV_per_atom": -0.471, "structure_is_from": "the Materials Project"}, {"formula": "RhPtGe2", "space_group": "P2_1/m", "share_of_atoms": 0.5, "formation_energy_eV_per_atom": -0.569, "structure_is_from": "OQMD"}], "energy_above_that_mixture_meV_per_atom": -5}, "structure": {"cell": {"a": 5.67, "b": 3.66, "c": 6.173, "beta": 90.2}, "sites": [["Rh", "1a", 0, 0, 0], ["Pt", "1a", 0.4981, 0, 0.1102], ["Pt", "1b", 0.4937, 0.5, 0.4991], ["Pt", "1b", 0.9955, 0.5, 0.614], ["Ge", "1a", 0.3083, 0, 0.7241], ["Ge", "1a", 0.8173, 0, 0.385], ["Ge", "1b", 0.1801, 0.5, 0.2152], ["Ge", "1b", 0.6932, 0.5, 0.8963]], "relaxed_in": "r²SCAN", "before_relaxation": {"source": "a calculated one from the Open Quantum Materials Database", "space_group": "Pm", "cell": {"a": 5.735, "b": 3.678, "c": 6.226, "beta": 90.18}, "sites": [["Rh", "1a", 0, 0, 0], ["Pt", "1a", 0.4982, 0, 0.1121], ["Pt", "1b", 0.497, 0.5, 0.4997], ["Pt", "1b", 0.9988, 0.5, 0.6154], ["Ge", "1a", 0.3106, 0, 0.7251], ["Ge", "1a", 0.8189, 0, 0.3859], ["Ge", "1b", 0.1816, 0.5, 0.2163], ["Ge", "1b", 0.6944, 0.5, 0.8972]]}}, "notes_on_the_results": {"notes": ["The relaxed crystal is itself among the listed phases, one from OQMD.", "No lower state came from starting with parallel or opposed spins."]}, "run_times": {"relaxation_and_ground_state": ["The learned potential PET-MAD, first guess at the structure, which DFT may not use (8 atoms): 10 s on 4 vCPUs (Intel Xeon).", "Our DFT code, r²SCAN single point, 7 runs (8 atoms): from 14 s (240 k-points, light settings) to 32 s (240 k-points, spin-polarised, light settings) on 4 vCPUs (AMD EPYC), summing to 2.4 min.", "Our DFT code, r²SCAN single point, 6 runs: from 15 s (8 atoms, 672 k-points) to 21 s (16 atoms, 120 k-points, spin-polarised, light settings) on 16 vCPUs (AMD EPYC), summing to 1.9 min.", "Our DFT code, r²SCAN relaxation, 2 runs (8 atoms): 17 s (294 k-points, 5 steps) and 27 s (672 k-points, 4 steps) on 16 vCPUs (AMD EPYC).", "Our DFT code, r²SCAN single point with band energies (8 atoms, 350 k-points, bands at 454 k-points): 17 s on 16 vCPUs (AMD EPYC).", "Our DFT code, r²SCAN single point with density of states (8 atoms, 160 k-points, 1,280-point k-mesh for the density of states): 15 s on 16 vCPUs (AMD EPYC).", "Our DFT code, r²SCAN+SOC single point with density of states (8 atoms, 160 k-points, 1,280-point k-mesh for the density of states): 51 s on 16 vCPUs (AMD EPYC).", "Together these used 74 vCPU-minutes."]}}